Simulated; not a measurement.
{"fragment": "SiCl3F", "formula": "SiCl3F", "face": "IrSi(011)", "about": "Part of a network of reactions for the thermal atomic layer deposition of IrSi on itself. The slab was cut from the crystal at rev-vdW-DF2's lattice (a = 5.556, b = 3.295, c = 6.265 Å), and is 7.4 Å thick, with its lowest 50% of atoms held and Si outermost. In rev-vdW-DF2 it had the lowest surface energy, by only 1 to 3%, of 38 endings of 9 low-index faces that aren't polar, each in its smallest cell, at chemical potentials midway between those of the film's equilibria with its two neighbouring solids. In rev-vdW-DF2's tests of this slab with Cl, CO and an adatom, a finer k-mesh than the energies' moved an energy of adsorption by up to 0.03 eV (1.6%), and more held layers by 0.07 eV (4.1%), where the percentages are of those energies' mean size.", "method": "Plane-wave PAW DFT. rev-vdW-DF2 made the structures and vibrations, from starts that learned potentials proposed, and r²SCAN+rVV10, optB88-vdW and RPBE are single points on those structures. optB88-vdW is close kin to rev-vdW-DF2, so their agreement shows little, and RPBE has no dispersion, so it binds large fragments too weakly. A star marks what is adsorbed. Each fragment is alone in its cell on a clean face, where a film that grows is crowded and rough. Energies are electronic, with no zero-point energy unless they say so. The slab is Ir48Si48, with its lowest 48 atoms held, in a cell of 1.57 nm² by 25 Å, with a dipole correction. Its k-mesh is 2×2 shifted for structures and 2×2 shifted for energies, which are extrapolated from a Gaussian smearing of 0.2 eV. Each energy had a search for lower electronic states. rev-vdW-DF2's also tested for a magnet, and the other methods have spin only where it found one. Free molecules and solids were relaxed in rev-vdW-DF2 too, in cells and meshes of their own, and each method has one cutoff for them and the slab. Atoms count as bonded within 1.22 times the sum of their covalent radii plus 0.1 Å, and hollows of different stacking aren't told apart. Wavenumbers are with the slab held still, so by the reduced mass the stretch of a bond to one of its atoms is too low, by up to about half where that atom is much the lighter.", "search": "The learned potential PET-MAD relaxed 112 starts, which were made by bringing the free molecule down onto the face, so a form that lies behind a barrier isn't among them. It then tried 96 changes to the lowest. Another learned potential relaxed 144 more starts. DFT relaxed 5 of the proposed structures.", "known_errors": ["Against 9 binding energies of H, O and small molecules on Ru, Rh and Ir, derived from measurements, the mean absolute error was 0.33 eV (29% of the mean size) in rev-vdW-DF2, 0.49 (43%) in r²SCAN+rVV10, 0.33 (29%) in optB88-vdW and 0.29 (25%) in RPBE. In rev-vdW-DF2, all of them were too strong. RPBE's error is mostly that of NH₃ and two alkanes, which it binds too weakly or not at all. In rev-vdW-DF2, 7 differences between them of over 0.2 eV (0.61 on average) were 25% off, and 100% had the right sign. So rev-vdW-DF2 missed our pass mark (0.2 eV and 25%, with differences under 50% off and 85% right in sign). Trends between faces are barely tested. No measured case had a halogen, a precursor or a large ligand, or was on Mo or a compound.", "A random 75 early fragments were searched again, about three times as hard and from another seed. In rev-vdW-DF2 that found a state over 0.1 eV lower (3% of a mean formation energy) in 6 of them, by at most 0.8 eV. The larger ones among them had had about 50 to 65 starts on PET-MAD, where later ones have 112."], "adsorption_energy_eV": {"reaction": "SiCl3F(g) → SiCl3F*", "rev-vdW-DF2": -0.42, "r²SCAN+rVV10": -0.51, "optB88-vdW": -0.53, "RPBE": 0.26, "range": "0.79 eV, 184% of their mean size (0.11 eV without RPBE)", "signs": "differ, but only by RPBE's"}, "formation_energy_eV": {"reaction": "HF(g) + SiH4(g) + 3 HCl(g) → SiCl3F* + 4 H2(g)", "rev-vdW-DF2": -4.06, "r²SCAN+rVV10": -4.37, "optB88-vdW": -4.29, "RPBE": -2.95, "range": "1.42 eV, 36% of their mean size (0.31 eV without RPBE)", "signs": "agree"}, "desorption": {"about": "Whole, by detailed balance with an ideal gas, assuming that every collision sticks with no barrier, on 15 sites a nm². It may react sooner. The adsorbate's atoms vibrate harmonically on a rigid slab, with imaginary modes and those under 50 cm⁻¹ raised to that, which understates the entropy of what is loosely bound.", "°C": [200, 300, 400], "rev-vdW-DF2_zero_point_change_on_adsorbing_eV": 0.02, "free_energy_of_adsorption_at_10_Pa_eV": {"rev-vdW-DF2": [0.79, 1.02, 1.26], "r²SCAN+rVV10": [0.7, 0.94, 1.17], "optB88-vdW": [0.68, 0.92, 1.15]}, "log10_rate_constant_per_s": {"rev-vdW-DF2": [12.2, 12.8, 13.1], "r²SCAN+rVV10": [11.3, 12.0, 12.5], "optB88-vdW": [11.0, 11.8, 12.3], "range": [1.2, 1.0, 0.8]}, "unbound_at_this_structure_or_too_weakly_bound_for_a_rate_in": ["RPBE"]}, "in_rev-vdW-DF2": {"bonded": "no bond to the slab", "bonds_to_the_slab_Å": "none, and the nearest contact is 3.68 Å", "own_bonds_Å": {"F1–Si2": 1.59, "Si2–Cl3": 2.03, "Si2–Cl4": 2.03, "Si2–Cl5": 2.03}, "bader_charge_e": -0.04, "bader_charges_e": {"F1": -0.84, "Si2": 2.99, "Cl3": -0.73, "Cl4": -0.73, "Cl5": -0.73}, "work_function_eV": {"clean": 4.95, "with_it": 4.98}, "largest_move_of_a_slab_atom_Å": 0.02, "wavenumbers_cm-1": "10 16 22 36 38 41 153 154 217 261 261 432 595 595 896", "poses_and_their_eV_above_it_on_the_structures_mesh": [["no bond to the slab", 0.0], ["no bond to the slab", 0.04], ["no bond to the slab", 0.08]], "structure_Å": "F1 0.00 0.00 5.20; Si2 -0.31 0.16 3.65; Cl3 -2.08 1.14 3.45; Cl4 -0.42 -1.69 2.83; Cl5 1.19 1.24 2.80"}, "run_times": ["a search for a fragment's poses with the learned potential PET-MAD (101 atoms): 501 s on 16 vCPUs (AMD EPYC).", "relaxations with a learned potential, and not DFT (101 atoms): 17 s on one shared H100.", "rev-vdW-DF2 relaxation of a slab, 6 runs (96 to 101 atoms): 55 to 1,310 s each on 16 vCPUs (AMD EPYC, Intel Xeon).", "rev-vdW-DF2 single point on a slab, with a search for lower electronic states, 3 runs (96 to 101 atoms): 29 to 385 s each on 16 vCPUs (AMD EPYC, Intel Xeon).", "r²SCAN+rVV10 single point on a slab, with a search for lower electronic states, 2 runs (96 to 101 atoms): 116 to 134 s each on 16 vCPUs (AMD EPYC).", "optB88-vdW single point on a slab, with a search for lower electronic states, 2 runs (96 to 101 atoms): 31 to 46 s each on 16 vCPUs (AMD EPYC).", "RPBE single point on a slab, with a search for lower electronic states, 2 runs (96 to 101 atoms): 21 to 43 s each on 16 vCPUs (AMD EPYC, Intel Xeon).", "rev-vdW-DF2 force constants of an adsorbate by finite differences in the DFT code (101 atoms): 839 s on 16 vCPUs (Intel Xeon)."]}